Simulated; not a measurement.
{"formula": "Sr3Al2As4", "space_group": "C2/c", "property": "point defect", "of": {"defect": "interstitial H"}, "method": {"name": "HSE06 supercell at one k-point, with the atoms held where r²SCAN+rVV10 left them after a search in PBEsol, and corrected for its size", "program": "VASP 6.6.1, with our DFT code for the band gap and the permittivities, and pydefect 0.10.1 for the correction", "known_error": "Hydrogen's levels were 0.09 eV from measured ones on average in eight semiconductors."}, "notes": ["Charges from +1 to −1 were calculated, in a supercell of 54 atoms whose images lie 10.4 Å apart. There, at one mean-value k-point, away from Γ, VASP relaxed twelve defect structures with PBEsol, and then, with r²SCAN+rVV10, the best at each charge that the defect held. A relaxation stops, often at its first step in the second functional, once it is predicted to gain under 4 meV more in the first or 8 meV in the second, and that gain is counted. One that runs out of steps may have up to 50 meV left. The size correction (after Kumagai and Oba) uses a static permittivity of 13.6 to 17.4 by axis.", "Only its likeliest places were calculated, so a lower one may have been missed. Only the nearest neighbours are listed, so longer bonds may be left out.", "The remaining notes are on the crystal's structure and ground state.", "The gap in r²SCAN+rVV10 is typically 20 to 30% too narrow, by our tests."], "values": {"host_band_gap_eV": 1.78, "stable_charges": [1, -1], "transition_levels": [{"charges": "+1/-1", "above_valence_band_eV": 0.43, "below_conduction_band_eV": 1.35}]}, "structure": {"cell": {"a": 13.5, "b": 10.442, "c": 6.806, "beta": 90.48}, "sites": [["Sr", "4e", 0, 0.0982, 0.25], ["Sr", "8f", 0.1221, 0.3704, 0.5381], ["Al", "8f", 0.205, 0.1234, 0.9189], ["As", "8f", 0.116, 0.3245, 0.0245], ["As", "8f", 0.159, 0.0822, 0.5741]], "relaxed_in": "r²SCAN+rVV10", "starting_structure": "a calculated one from the Materials Project"}, "ground_state": {"method": "r²SCAN+rVV10", "program": "our DFT code", "energy_above_hull_meV_per_atom": 0, "magnetic_order": "none"}, "notes_on_the_results": {"notes": ["VASP then ran HSE06 on four of the defect's structures and on the perfect cell, with the atoms held. Those are the states that were stable in r²SCAN or might become so, and the hybrid hasn't tested any other charge. The valence-band top is the perfect cell's highest level, moved by r²SCAN's step from its k-point to the true top, and the gap of 1.8 eV is HSE06's by our DFT code.", "As the Fermi level rises through the gap, the defect's charge goes from +1 to −1. (+1/−1) lies 0.43 eV above the valence-band top and 1.35 eV below the conduction-band bottom. It takes more than one electron at once (negative U), and there the charge 0 lies 0.41 eV higher by a hydrogen-like estimate.", "Counting from the valence-band top, the study from r²SCAN+rVV10's energies, in the same gap, has (+1/−1) at 0.35 eV.", "At a charge of +1, it has 1 As at 1.57 Å. At a charge of −1, it has 4 Sr at 2.41 to 2.53 Å.", "In r²SCAN+rVV10 the lowest state at a charge of −1 came from the proton's own structure, and lies 0.78 eV below the best from the other starting structures."]}, "run_times": {"this_property": ["Our DFT code, r²SCAN single point (18 atoms, 24 k-points): 7 s on 4 vCPUs (AMD EPYC).", "Our DFT code, r²SCAN single point (18 atoms, 90 k-points): 14 s on 16 vCPUs (AMD EPYC).", "Our DFT code, r²SCAN single point with band energies (18 atoms, 24 k-points, bands at 64 k-points): 16 s on 16 vCPUs (AMD EPYC).", "Our DFT code, r²SCAN single point with band energies, 2 runs (18 atoms): 12 s (24 k-points, bands at 5 k-points) and 27 s (50 k-points, bands at 4 k-points) on 4 vCPUs (AMD EPYC).", "Our DFT code, HSE06 single point with band energies (18 atoms, 36 k-points, bands at 1 k-point): 2.2 min on 32 vCPUs (AMD EPYC).", "Our DFT code, r²SCAN DFPT Γ-point phonons, permittivity and Born charges with their ground state (18 atoms, 30 k-points, further k-points of its own for the field's response): 7.4 min on 16 vCPUs (Intel Xeon).", "pydefect, finite-size charge corrections, 16 runs: 2 to 3 s each on 4 vCPUs (AMD EPYC), summing to 33 s.", "Its runs, timed or not, include those on the perfect crystal, and the semilocal search for the defect's structures."]}}